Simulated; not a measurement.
{"material": "amorphous SiO₂/largely crystalline HfO₂ with an oxide layer of 50% La and 50% Lu, at 10.9×10¹⁴ cations/cm²", "family": "thinner and thicker dipole layers between amorphous silica and largely crystalline hafnia", "design": {"dopant": "La", "codopant": "Lu", "share": 50, "cations": 12}, "added_cations_1e14_per_cm2": {"La": 5.44, "Lu": 5.44}, "method": "Learned potentials made this structure. NEP89 quenched the two films, and PET-MAD relaxed them, and then, with every mass set to 25 u, melted the middle of the stack at 5000 K, held it at 3200 K for 4.5 ps, cooled it to 1400 K in 9 ps and then to 100 K, and relaxed it. r²SCAN at 500 eV (PAW, Γ point, dipole correction) then relaxed it for up to 12 steps, towards 0.12 eV/Å. Atoms tagged 0 stayed where the potentials put them, and those tagged 2 moved as one body. The undoped stacks' and crystalline oxides' values were calculated beforehand in the DFT code, with the same PAW files. A threshold shift is the vacuum step of a blank, which is the same stack with a layer of HfO₂, less this stack's. The blank's layer has as many cations as this one. What HSE06 adds to the blank is taken from a blank with eight. No cell was tested for whether bonds still join the silica to the hafnia.", "check_against_measurements": "At this dose the method failed its check. With La, Al and Y, mean shifts from the blank were 0.37 V off, where predicting no shift gives 0.29, though the three came out in the measured order. From the stack with no layer, which wasn't the check's zero, they were 0.20 V off. The measured values were interpolated or scaled from other doses, and the other elements and quantities are unchecked at this one. Measured with La alone, in other stacks: −55 mV for each 10¹⁴/cm² (Suarez-Segovia et al., IEEE Electron Device Letters), and −0.35 V from a cap of unknown dose (Sato et al., VLSI Symposium 2008). No measured shift was compared for Lu.", "limits": "There is no silicon channel, gate metal or fixed charge, and the layer was put at the interface by hand. The potentials have no explicit long-range electrostatics. PET-MAD's energies favour large dipoles more than r²SCAN's do, so it probably exaggerates differences between layers. The slab's free faces can set its gap. The melt's height is fixed by an assumed volume for each oxide, which the added thickness mostly repeats.", "note": "This is one small glass. Its step scatters from glass to glass by 0.6 to 1.2 V, depending on the layer, so only the mean of many is a prediction. A state's shares are as the DFT code divides it among the atoms, and another division would give other shares.", "zero_of_the_shifts": "The blank only adds HfO₂ to HfO₂, which should shift nothing, yet its vacuum step lies 0.41 ± 0.05 V from that of the stack with no layer, for an unknown cause. So the zero of these shifts is unsure by about that much, and those from the blank were mostly more negative than the measured ones.", "threshold_shift_of_all_cells_V": {"mean": -0.626, "standard_error": 0.07, "cells": 127, "mean_from_the_stack_with_no_layer": -0.213}, "r2SCAN": {"vacuum_step_hafnia_less_silica_eV": -0.601, "slab_gap_eV": 3.235, "highest_filled_state_shares": {"O": 0.91, "Si": 0.0, "Hf": 0.02, "La": 0.01, "Lu": 0.06}, "lowest_empty_state_shares": {"O": 0.52, "Si": 0.47, "Hf": 0.0, "La": 0.0, "Lu": 0.01}, "threshold_shift_V": -1.008, "largest_force_left_eV_per_angstrom": 0.089, "dopants": {"La": {"effective_coordination_number": 5.63, "oxygen_bond_angstrom": 2.475, "share_of_its_oxygens_on_Si": 0.33, "share_of_its_oxygens_on_Hf": 0.67}, "Lu": {"effective_coordination_number": 5.37, "oxygen_bond_angstrom": 2.209, "share_of_its_oxygens_on_Si": 0.44, "share_of_its_oxygens_on_Hf": 0.48}}, "Si_O_Si_bridges": 39, "oxygens_on_one_Si": 17, "O_O_bonds": 0}, "structure_from_the_learned_potentials": {"cell_angstrom": [10.5, 10.5, 31.0], "elements": "O Si O O O O Si O O O Si O O O Si O O Si O Si O Si O O O Si O Si Si O Si Si O O O O Si O O O O O Si O O O O O Si Si Si Si O O O O O O O O Si O O Si Si Si O O Si O Si O Hf O O O Hf Hf Hf O O O Hf Hf O O O Hf Hf O O Hf O O O O Hf O O Hf Hf Hf O O O O O O Hf O Hf O O O O O Hf O Hf Hf O Hf O Hf O O O O O O Hf O Hf O O O O O Hf Hf O O O O O La O O La Lu La Lu O O O O Lu O O La La O O Lu O O O O O O La O Lu Lu", "tags": "101011110110010110111010100010111101110000100001001010100100000101101100222222211122122112121111122112221122211121212121212121212211221212111211111111111111111111111111111111", "positions_angstrom": [[7.715, 9.274, 13.151], [9.276, 6.598, 8.954], [1.918, 6.806, 12.227], [2.996, 5.014, 5.237], [10.203, 8.725, 11.7], [1.236, 0.767, 20.099], [9.432, 4.796, 17.294], [7.902, 0.282, 15.74], [1.563, 6.036, 6.968], [8.883, 6.153, 10.432], [1.536, 1.472, 12.141], [9.256, 2.443, 7.522], [2.486, 1.594, 8.962], [1.472, 2.952, 11.342], [8.118, 1.306, 7.411], [8.839, 10.237, 10.094], [4.042, 7.441, 10.704], [5.619, 5.34, 8.508], [6.848, 0.703, 11.512], [2.471, 0.181, 9.809], [0.086, 0.783, 11.871], [3.418, 9.474, 7.491], [5.751, 0.424, 14.013], [8.483, 7.932, 8.436], [2.702, 0.631, 11.345], [4.455, 5.193, 5.94], [5.246, 6.572, 5.578], [1.819, 4.564, 6.305], [5.459, 8.288, 10.946], [4.248, 5.209, 7.598], [6.43, 10.161, 12.726], [1.58, 3.859, 10.064], [9.586, 6.084, 18.276], [10.129, 7.225, 13.764], [0.328, 7.123, 8.901], [6.548, 7.247, 11.489], [10.26, 10.02, 10.822], [2.44, 5.162, 10.268], [0.644, 3.569, 8.809], [4.739, 2.2, 7.654], [10.146, 8.079, 6.527], [4.772, 8.794, 6.916], [6.418, 0.796, 15.471], [6.522, 4.073, 7.989], [7.016, 1.912, 6.377], [3.622, 9.763, 9.094], [6.17, 6.789, 8.036], [6.256, 9.318, 9.861], [5.922, 2.996, 6.898], [5.887, 7.631, 6.663], [7.265, 0.138, 10.028], [8.675, 8.676, 7.01], [8.0, 4.664, 16.446], [8.685, 10.321, 7.059], [0.975, 10.069, 9.715], [0.257, 4.085, 6.202], [2.465, 3.141, 6.826], [1.633, 8.988, 13.854], [2.119, 8.528, 7.344], [7.323, 1.287, 8.826], [10.026, 3.853, 7.655], [3.101, 0.407, 6.758], [5.366, 3.873, 5.638], [3.213, 6.205, 11.445], [0.922, 7.451, 7.407], [1.248, 7.451, 13.589], [1.912, 6.629, 14.856], [9.201, 5.213, 8.056], [1.464, 5.442, 15.84], [5.412, 5.087, 10.04], [3.167, 1.871, 7.506], [7.318, 8.254, 6.173], [9.758, 2.546, 24.233], [8.403, 9.55, 25.694], [3.152, 6.046, 25.703], [8.403, 6.046, 25.695], [9.771, 6.045, 24.226], [7.101, 4.293, 25.332], [9.77, 9.547, 24.225], [4.555, 6.292, 22.056], [1.327, 8.37, 18.4], [1.795, 9.016, 21.772], [1.856, 7.796, 25.333], [7.108, 7.796, 25.325], [5.743, 3.396, 18.338], [8.344, 0.81, 23.743], [5.953, 2.548, 25.761], [1.07, 10.316, 18.159], [5.954, 5.215, 17.424], [3.094, 4.288, 23.752], [1.915, 4.037, 15.208], [1.848, 0.798, 25.34], [7.111, 2.342, 21.528], [4.492, 9.569, 22.114], [3.153, 0.019, 17.927], [9.56, 10.158, 18.084], [3.352, 7.834, 21.534], [0.7, 2.546, 25.763], [5.623, 4.294, 23.948], [2.94, 7.081, 18.359], [8.509, 4.136, 21.605], [4.518, 6.046, 24.231], [0.375, 4.294, 23.95], [5.963, 6.051, 25.753], [9.279, 8.35, 16.112], [10.073, 4.477, 20.309], [3.107, 7.798, 23.749], [5.622, 0.8, 23.949], [4.506, 2.548, 24.24], [7.059, 5.24, 20.894], [1.33, 0.285, 21.989], [9.815, 2.264, 14.827], [5.964, 9.545, 25.755], [7.123, 10.033, 21.428], [5.633, 7.798, 23.937], [6.968, 9.482, 18.488], [7.101, 0.799, 25.332], [1.069, 0.062, 16.016], [4.518, 9.548, 24.233], [8.599, 0.895, 21.525], [3.144, 2.549, 25.721], [1.175, 2.163, 15.629], [8.345, 4.287, 23.744], [10.422, 6.436, 20.216], [0.711, 6.05, 25.757], [9.838, 2.471, 22.175], [3.152, 9.549, 25.705], [4.438, 2.362, 22.108], [0.374, 0.8, 23.95], [3.093, 0.81, 23.754], [5.483, 0.794, 21.479], [3.99, 8.216, 17.041], [1.85, 4.293, 25.339], [8.395, 2.548, 25.712], [9.437, 6.093, 22.049], [0.385, 7.797, 23.94], [3.352, 1.855, 15.826], [8.358, 7.798, 23.739], [8.527, 8.332, 18.012], [4.947, 9.547, 18.324], [9.132, 1.676, 19.795], [0.71, 9.544, 25.756], [5.042, 4.988, 15.776], [4.131, 5.331, 12.443], [10.292, 5.322, 15.936], [4.681, 4.27, 20.664], [1.99, 5.646, 17.33], [5.099, 0.812, 19.528], [3.255, 9.942, 15.365], [8.642, 7.361, 12.118], [9.775, 9.94, 14.51], [7.965, 3.47, 14.468], [1.991, 6.611, 20.351], [8.967, 7.846, 19.995], [1.4, 1.982, 17.648], [9.973, 9.987, 22.104], [0.695, 2.83, 19.467], [2.844, 3.276, 19.591], [4.136, 8.319, 19.738], [7.853, 1.414, 18.036], [7.262, 7.553, 21.591], [5.415, 0.196, 16.591], [4.586, 5.863, 18.722], [3.763, 2.122, 18.043], [7.886, 5.633, 13.507], [6.339, 3.402, 13.119], [6.478, 2.403, 15.622], [1.939, 1.632, 13.656], [5.141, 9.301, 12.199], [9.749, 3.347, 17.815], [4.312, 3.457, 14.349], [7.173, 6.967, 17.152], [6.237, 5.124, 11.927], [8.499, 6.603, 15.316]]}, "structure_after_r2SCAN": {"cell_angstrom": [10.5, 10.5, 31.0], "elements": "O Si O O O O Si O O O Si O O O Si O O Si O Si O Si O O O Si O Si Si O Si Si O O O O Si O O O O O Si O O O O O Si Si Si Si O O O O O O O O Si O O Si Si Si O O Si O Si O Hf O O O Hf Hf Hf O O O Hf Hf O O O Hf Hf O O Hf O O O O Hf O O Hf Hf Hf O O O O O O Hf O Hf O O O O O Hf O Hf Hf O Hf O Hf O O O O O O Hf O Hf O O O O O Hf Hf O O O O O La O O La Lu La Lu O O O O Lu O O La La O O Lu O O O O O O La O Lu Lu", "tags": "101011110110010110111010100010111101110000100001001010100100000101101100222222211122122112121111122112221122211121212121212121212211221212111211111111111111111111111111111111", "positions_angstrom": [[7.753, 9.356, 13.162], [9.276, 6.598, 8.954], [1.95, 6.958, 12.218], [2.996, 5.014, 5.237], [10.294, 8.717, 11.571], [1.33, 1.131, 20.04], [9.498, 5.128, 17.24], [7.943, 0.491, 15.707], [1.563, 6.036, 6.968], [8.861, 6.169, 10.432], [1.547, 1.52, 12.123], [9.256, 2.443, 7.522], [2.486, 1.594, 8.962], [1.462, 2.991, 11.316], [8.118, 1.306, 7.411], [8.845, 10.268, 10.092], [4.067, 7.527, 10.684], [5.619, 5.34, 8.508], [6.88, 0.772, 11.51], [2.478, 0.196, 9.804], [0.099, 0.812, 11.85], [3.418, 9.474, 7.491], [5.812, 0.585, 13.989], [8.483, 7.932, 8.436], [2.703, 0.656, 11.339], [4.455, 5.193, 5.94], [5.246, 6.572, 5.578], [1.819, 4.564, 6.305], [5.465, 8.383, 10.952], [4.248, 5.209, 7.598], [6.47, 10.25, 12.741], [1.559, 3.94, 10.071], [9.634, 6.424, 18.209], [10.171, 7.444, 13.742], [0.328, 7.123, 8.901], [6.582, 7.359, 11.457], [10.287, 10.061, 10.781], [2.412, 5.245, 10.298], [0.644, 3.569, 8.809], [4.739, 2.2, 7.654], [10.146, 8.079, 6.527], [4.772, 8.794, 6.916], [6.472, 1.027, 15.434], [6.522, 4.073, 7.989], [7.016, 1.912, 6.377], [3.622, 9.763, 9.094], [6.17, 6.789, 8.036], [6.24, 9.397, 9.849], [5.922, 2.996, 6.898], [5.887, 7.631, 6.663], [7.275, 0.177, 10.041], [8.675, 8.676, 7.01], [8.053, 4.974, 16.417], [8.685, 10.321, 7.059], [0.973, 10.126, 9.656], [0.257, 4.085, 6.202], [2.465, 3.141, 6.826], [1.66, 9.238, 13.757], [2.119, 8.528, 7.344], [7.323, 1.287, 8.826], [10.026, 3.853, 7.655], [3.101, 0.407, 6.758], [5.366, 3.873, 5.638], [3.218, 6.316, 11.443], [0.922, 7.451, 7.407], [1.28, 7.69, 13.54], [1.976, 6.922, 14.823], [9.201, 5.213, 8.056], [1.516, 5.736, 15.801], [5.403, 5.106, 10.034], [3.167, 1.871, 7.506], [7.318, 8.254, 6.173], [9.91, 2.942, 24.163], [8.555, 9.946, 25.624], [3.304, 6.442, 25.633], [8.554, 6.441, 25.625], [9.923, 6.441, 24.156], [7.253, 4.689, 25.262], [9.922, 9.943, 24.154], [4.72, 6.691, 21.995], [1.342, 8.67, 18.44], [1.979, 9.464, 21.765], [2.008, 8.192, 25.263], [7.26, 8.192, 25.254], [5.831, 3.731, 18.277], [8.496, 1.206, 23.673], [6.105, 2.944, 25.691], [1.132, 10.625, 18.152], [6.023, 5.546, 17.368], [3.246, 4.684, 23.682], [1.971, 4.317, 15.189], [2.0, 1.194, 25.27], [7.26, 2.73, 21.484], [4.671, 9.934, 22.041], [3.207, 0.323, 17.898], [9.622, 10.5, 18.013], [3.461, 8.196, 21.485], [0.852, 2.942, 25.693], [5.775, 4.69, 23.878], [2.994, 7.394, 18.335], [8.634, 4.521, 21.528], [4.67, 6.442, 24.161], [0.527, 4.69, 23.88], [6.115, 6.447, 25.683], [9.392, 8.613, 16.082], [10.186, 4.857, 20.226], [3.259, 8.194, 23.679], [5.774, 1.196, 23.878], [4.658, 2.943, 24.17], [7.192, 5.618, 20.789], [1.469, 0.716, 21.939], [9.87, 2.496, 14.795], [6.116, 9.941, 25.684], [7.275, 10.432, 21.335], [5.785, 8.194, 23.867], [7.024, 9.789, 18.445], [7.253, 1.195, 25.262], [1.133, 0.333, 16.003], [4.67, 9.944, 24.162], [8.744, 1.281, 21.463], [3.296, 2.945, 25.651], [1.238, 2.434, 15.593], [8.497, 4.683, 23.674], [10.52, 6.82, 20.133], [0.863, 6.446, 25.687], [9.996, 2.865, 22.097], [3.304, 9.945, 25.635], [4.582, 2.735, 22.039], [0.526, 1.196, 23.879], [3.245, 1.206, 23.684], [5.621, 1.164, 21.407], [4.008, 8.526, 17.002], [2.002, 4.689, 25.269], [8.547, 2.944, 25.642], [9.568, 6.48, 21.976], [0.537, 8.193, 23.87], [3.403, 2.121, 15.756], [8.51, 8.194, 23.669], [8.6, 8.675, 17.956], [5.009, 9.856, 18.28], [9.237, 2.043, 19.716], [0.862, 9.939, 25.686], [5.121, 5.3, 15.714], [4.166, 5.449, 12.418], [10.346, 5.627, 15.873], [4.789, 4.647, 20.612], [2.027, 5.969, 17.298], [5.191, 1.144, 19.463], [3.29, 10.183, 15.331], [8.685, 7.473, 12.098], [9.852, 10.207, 14.506], [8.054, 3.726, 14.465], [2.098, 6.974, 20.355], [9.054, 8.21, 19.925], [1.48, 2.293, 17.597], [10.123, 10.386, 22.046], [0.793, 3.191, 19.403], [2.948, 3.611, 19.521], [4.227, 8.637, 19.685], [7.903, 1.754, 17.994], [7.355, 7.938, 21.535], [5.444, 0.469, 16.544], [4.642, 6.19, 18.652], [3.845, 2.42, 17.998], [7.953, 5.825, 13.475], [6.436, 3.565, 13.104], [6.553, 2.634, 15.596], [1.928, 1.76, 13.633], [5.178, 9.383, 12.224], [9.848, 3.683, 17.744], [4.39, 3.707, 14.35], [7.216, 7.306, 17.094], [6.305, 5.25, 11.892], [8.517, 6.917, 15.271]]}, "run_times": ["melt and quench of 2 cells with the learned potential PET-MAD, 64 runs (174 atoms): 2,757 to 5,370 s each on 4 vCPUs (AMD EPYC, Intel Xeon).", "r²SCAN relaxation, 128 runs (174 atoms): 119 to 1,285 s each on 16 vCPUs (AMD EPYC, Intel Xeon).", "HSE06 single point, 3 runs (174 atoms): 583 to 1,109 s each on 16 vCPUs (AMD EPYC, Intel Xeon)."]}